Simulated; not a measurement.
{"formula": "Cu2InGaTe4", "space_group": "I-42m", "property": "Seebeck coefficient against doping and temperature", "of": {"carriers": "holes"}, "method": {"name": "Boltzmann equation at a constant relaxation time, on r²SCAN's bands with spin–orbit coupling and without rVV10", "program": "The DFT code and BoltzTraP2 26.3.1", "known_error": "In our tests on six undoped semimetals at 300 K, it had the wrong sign in four, and missed the measured coefficients by 9 to 177 μV/K. In later tests with the DFT code on ScAs and WSi₂, whose bands overlap by over 1 eV, it had the right signs, and missed their small coefficients by up to 7 μV/K. In our tests on 18 doped crystals with gaps under 1 eV in r²SCAN, it missed 76 measured coefficients by 24 μV/K in the median, and nine in ten by under 100."}, "notes": ["BoltzTraP2 interpolated the bands from 176 k-points that symmetry leaves distinct, and misses further points near the edges by about 1 meV.", "The undoped values hang on the gap, and the coefficient above all on the assumption that electrons and holes have the same relaxation time.", "Each mass is that of one parabolic band with as many holes and the same conductivity or Seebeck coefficient. Those are of the holes alone, and count the undoped crystal's own among them.", "The values without an axis are for grains of all orientations side by side.", "While one sign of carrier conducts, the coefficient depends on how the relaxation time changes with energy, and not on its length. The second set of values has scattering in proportion to the density of states, which in doped crystals missed measurements by more, nearly always falling short, and sometimes had the wrong sign.", "Doping only moves the Fermi level in the static crystal's bands, which is crude at 10²¹ per cm³. Phonon drag and polarons are left out, and whether the crystal can be so doped or so heated isn't calculated.", "The remaining notes are on the crystal's structure and ground state.", "The ground state's two gaps alone don't show whether spin–orbit coupling has inverted the bands.", "r²SCAN+rVV10 puts Cu's and Ag's filled d levels too high, so such a compound's gap is typically 0.6 to 1.1 eV too narrow, and can close.", "With spin–orbit coupling a gap in r²SCAN+rVV10 is usually too narrow, unless the bands are inverted, so it needn't be nearer the real one than the gap without."], "caution": "Some of these results are doubtful; see the notes after them.", "values": {"net_doping_per_cm3": [1e+18, 1e+19, 1e+20, 1e+21], "seebeck_coefficient_microvolt_per_K": {"300 K": [182, 238, 91, 33], "600 K": [-82, 106, 161, 67], "900 K": [-83, -26, 185, 99]}, "seebeck_coefficient_with_scattering_by_density_of_states_microvolt_per_K": {"300 K": [-40, 164, 49, 8], "600 K": [-168, -82, 88, 16], "900 K": [-140, -130, 44, 27]}, "seebeck_coefficient_by_axis_microvolt_per_K": {"a": {"300 K": [169, 238, 91, 35], "600 K": [-96, 94, 162, 70], "900 K": [-94, -39, 186, 103]}, "c": {"300 K": [208, 238, 89, 30], "600 K": [-53, 131, 158, 61], "900 K": [-57, 1, 185, 90]}}, "conductivity_over_relaxation_time_1e18_per_ohm_m_s": {"300 K": [0.098, 0.61, 5.6, 41], "600 K": [0.97, 0.99, 5.3, 41], "900 K": [2.8, 2.7, 5.3, 40]}, "conductivity_over_relaxation_time_by_axis_1e18_per_ohm_m_s": {"a": {"300 K": [0.097, 0.6, 5.5, 42], "600 K": [1.0, 0.99, 5.2, 42], "900 K": [3.0, 2.7, 5.3, 41]}, "c": {"300 K": [0.1, 0.65, 5.9, 40], "600 K": [0.91, 0.98, 5.5, 39], "900 K": [2.6, 2.5, 5.4, 38]}}, "undoped_seebeck_coefficient_microvolt_per_K": {"300 K": -138, "600 K": -102, "900 K": -88}, "undoped_seebeck_coefficient_with_scattering_by_density_of_states_microvolt_per_K": {"300 K": -246, "600 K": -171, "900 K": -140}, "undoped_seebeck_coefficient_by_axis_microvolt_per_K": {"a": {"300 K": -153, "600 K": -115, "900 K": -99}, "c": {"300 K": -106, "600 K": -75, "900 K": -63}}, "undoped_conductivity_over_relaxation_time_1e18_per_ohm_m_s": {"300 K": 0.094, "600 K": 1.0, "900 K": 2.9}, "undoped_conductivity_over_relaxation_time_by_axis_1e18_per_ohm_m_s": {"a": {"300 K": 0.096, "600 K": 1.0, "900 K": 3.0}, "c": {"300 K": 0.09, "600 K": 0.93, "900 K": 2.6}}, "undoped_carriers_of_each_sign_per_cm3": {"300 K": 4.4e+17, "600 K": 5e+18, "900 K": 1.6e+19}, "fermi_level_below_the_valence_band_top_eV": {"300 K": [-0.05, 0.01, 0.12, 0.41], "600 K": [-0.09, -0.05, 0.09, 0.39], "900 K": [-0.11, -0.09, 0.05, 0.37]}, "conductivity_mass_in_electron_masses": {"300 K": [0.45, 0.46, 0.5, 0.68], "600 K": [0.5, 0.51, 0.54, 0.69], "900 K": [0.55, 0.55, 0.58, 0.71]}, "seebeck_mass_in_electron_masses": {"300 K": [0.62, 0.64, 0.69, 1.1], "600 K": [0.7, 0.7, 0.75, 1.1], "900 K": [0.79, 0.8, 0.84, 1.2]}, "highest_power_factor_over_relaxation_time_1e10_W_per_m_K2_s": {"300 K": 4.8, "600 K": 18, "900 K": 39}, "doping_at_that_power_factor_per_cm3": {"300 K": 5e+19, "600 K": 1e+21, "900 K": 1e+21}, "seebeck_coefficient_at_that_power_factor_microvolt_per_K": {"300 K": 128, "600 K": 67, "900 K": 99}, "with_a_coefficient_of_at_least_100_microvolt_per_K": {"highest_power_factor_over_relaxation_time_1e10_W_per_m_K2_s": {"600 K": 16, "900 K": 38}, "doping_at_that_power_factor_per_cm3": {"600 K": 3e+20, "900 K": 1e+21}, "seebeck_coefficient_at_that_power_factor_microvolt_per_K": {"600 K": 101, "900 K": 100}}, "gap_of_these_bands_eV": 0.13}, "structure": {"cell": {"a": 6.108, "c": 12.145}, "sites": [["Cu", "4d", 0, 0.5, 0.25], ["In", "2a", 0, 0, 0], ["Ga", "2b", 0, 0, 0.5], ["Te", "8i", 0.2376, 0.2376, 0.3631]], "relaxed_in": "r²SCAN+rVV10", "starting_structure": "a calculated one from the Alexandria database"}, "ground_state": {"method": "r²SCAN+rVV10", "program": "dft", "energy_above_hull_meV_per_atom": 4, "magnetic_order": "none"}, "notes_on_the_results": {"notes": ["The undoped crystal's own electrons and holes change the coefficient by 10 μV/K or more up to 10¹⁸ per cm³ at 300 K, up to 10¹⁹ at 600 K and up to 10²⁰ at 900 K, and the second set's often at heavier doping and lower temperature too. Those values, of which some even have their sign reversed, hang on the gap, and on giving electrons and holes the same relaxation time. r²SCAN usually makes a gap too narrow. HSE06 gives these bands a gap of 0.62 eV.", "The bands have a gap of 0.13 eV, against a gap of 0.31 eV without spin–orbit coupling. A narrow gap or an overlap can change much with the method, and these results with it.", "Within 0.3 eV of their top, the valence bands have maxima at Γ (one valley) and at Γ (one valley, 0.02 eV lower).", "The highest power factor is sought among the dopings of 10¹⁷ to 10²¹ per cm³ that give the coefficient the carriers' own sign, and leave the Fermi level within 0.5 eV of the gap. At 600 and 900 K it is still rising at one of those limits. At 600 and 900 K its coefficient is under 100 μV/K in size, so the carriers' own conduction of heat would leave a poor thermoelectric."]}, "run_times": {"this_property": ["r²SCAN single point, 2 runs (8 atoms): 16 s (75 k-points) and 24 s (200 k-points) on 4 vCPUs (AMD EPYC).", "r²SCAN single point with band energies, 3 runs (8 atoms, 5×5×5 k-mesh): from 15 s (bands at 3 k-points) to 41 s (bands at 70 k-points) on 4 vCPUs (AMD EPYC), summing to 74 s.", "r²SCAN+SOC single point with band energies, 4 runs (8 atoms, 75 k-points): from 22 s (bands at 27 k-points) to 45 s (bands at 71 k-points) on 16 vCPUs (AMD EPYC), summing to 2.1 min.", "BoltzTraP2, band interpolation and Boltzmann transport (8 atoms, 10 bands, 176 irreducible k-points): 9 s on 4 vCPUs (AMD EPYC).", "BoltzTraP2, band interpolation and search for valleys (8 atoms, 10 bands, 176 irreducible k-points): 8 s on 4 vCPUs (AMD EPYC).", "Together these used 43 vCPU-minutes."]}}